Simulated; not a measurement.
{"formula": "NbCrB", "space_group": "Pnma", "property": "magnetic ground state among collinear orders", "method": {"name": "r²SCAN", "program": "dft", "known_error": "On metals of V to Ni other than oxides and halides in our tests, it told rightly whether a magnet has a net moment or is an antiferromagnet in 82 of 96, made strong magnets' net moments 14% too large on average, and gave moments to 13 of 22 that have no magnetic order. Its competing phases and elements may have used any of our builds. Put on one zero, their energies agreed within 0.13 meV per atom in nine of ten, but about one magnetic run in fifty ended in another state."}, "notes": ["r²SCAN puts the magnetic metals Cr, Fe and Co too low in energy beside many of their compounds, so one that has been made can seem unstable, most of all where that element is among its competing phases."], "structure": {"cell": {"a": 6.016, "b": 3.14, "c": 7.269}, "sites": [["Nb", "4c", 0.0374, 0.25, 0.1711], ["Cr", "4c", 0.1323, 0.25, 0.5561], ["B", "4c", 0.2622, 0.25, 0.8629]], "relaxed_in": "r²SCAN", "starting_structure": "a calculated one from the Open Quantum Materials Database"}, "values": {"magnetic_order": "none", "kind_of_order_is_decided_in_this_method": true, "net_moment_μB_per_formula_unit": 0.0}, "ground_state": {"method": "r²SCAN", "program": "dft", "energy_above_hull_meV_per_atom": 86}, "notes_on_the_results": {"notes": ["No lower state came from starting with parallel or opposed spins."]}}